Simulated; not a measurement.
{"film": "amorphous In–Sn–Zn oxide (In:Sn:Zn = 3:1:2)", "defect": "a proton", "series": "Protons in whole cells of amorphous oxides, from film to film", "method": "Plane-wave PAW DFT in our DFT code, at the one k-point (¼, ¼, ¼) and at the film's own fixed lattice. r²SCAN found the structures, with the middle of a smooth cutoff at 330 eV in the searches and then at 540 eV. HSE06, DD-PBE0 and HISS are single points at those structures, at 510 eV. DD-PBE0 has 1/ε∞ = 0.251 of exact exchange, by the film's calculated ε∞, and HISS is a double range-separated hybrid. An even number of electrons was relaxed without spin, and then tested for a lower magnetic state in r²SCAN, but not in the hybrids. \"HSE06, relaxed\" has each structure converged again in HSE06. The search alone was at the k-point (½, ½, ½). A site is named by the metals about its O in the perfect film. The proton was relaxed from three starts on every O, and from more on the lower ones, with no anneal of the film. The hydride was relaxed in holes throughout the cell, and again about the lowest. A minimum or a hop wasn't kept if its atoms that move over 0.5 Å are 20 or more, and form a chain across the cell, and so join their own images. A glass can relax for good when it's disturbed. So at low or limiting minima the defect was undone and the film relaxed, and any gain of over 0.05 eV was added back there, and at each minimum that is nearer to that film than to the first. That test can miss a gain, so a low site may still owe some of its depth to one. It can also find a gain that a form hadn't taken, which puts that form too high. H⁻ was also searched at a few single sites of the same cell, at (¼, ¼, ¼) and with its hops. The lowest of those forms count too where, after tests for a chain and for a gain, they lie clearly under the others in r²SCAN or in a hybrid's single point. At −1, H was also searched throughout the cell as a hydroxyl beside two electrons that metals trap, mostly by drawing two metals together as the O between them made way, or by making room for a lone pair on any Sn, Sb or Ge. That search was at (¼, ¼, ¼), and passed over any form whose undoing left the glass itself lower. Each such form has its own correction for images. It had no hops, so how fast it arises is unknown. Hops between those minima were then tried in rounds, the likeliest to carry the flow first, by nudged elastic bands or from guessed saddles, and each saddle was converged and relaxed down both sides. It gets the lesser of their gains, and lies no lower than either. A converged elastic band also joins its own ends, at its top, and a low one that failed to was run longer, with twice the images. A band can step over a narrow saddle or a gain, or pass through a minimum or a hop that spans the cell, and so may join its ends too low. The search paired only minima whose O lie within 3.5 Å in the perfect film, and tried at most two hops between two O. But the film can shift two O together, so a last stage also allowed pairs whose O lie further apart, and any hop that was guessed to be low. It tried those that were likely to lower the way across, in up to six rounds. The long-range barrier is the top of the lowest way that was found from a site to its own periodic image, over the cell's lowest site, without the zero-point energy. The diffusivity D is that of one defect in equilibrium on the whole periodic network, as the mean of three axes. The search aims at the lowest way in any direction, so D is often that of one channel, which repeats from cell to cell. Rates are from harmonic transition-state theory with quantum modes and no thermal expansion, times Skodje and Truhlar's tunnelling factor for a parabolic barrier. A prefactor is one saddle's rate divided by exp(−barrier/kT), so it includes the zero-point energy, which the barrier leaves out. Every method's rate has r²SCAN's prefactor, in which any other mode within 15 cm⁻¹ of zero counts as 15. The modes are the whole cell's, at the search's settings. A site's share of the time includes its vibrations' free energy, and a rate from the lowest site counts only for that site's share. Only the sites and saddles that matter most were converged at 540 eV, and have their own hybrids and modes. The rest keep the search's energies, moved as those moved on average, though a hybrid can reorder them by a few tenths of an eV. A step's free energy is never taken as lower than that of either end. Where unconverged minima more than halved D in that way, the weightiest were converged too. A missed hop would make D too low, and a missed deeper site too high. A real film also has rarer and deeper sites than one cell, and other defects that trap, so fewer defects should move more slowly there. A formation energy has the Fermi level at the same method's conduction edge, with the atoms at rest, counts O from ½O₂ and H from ½H₂, and has Kumagai and Oba's correction for a charge's images, as the mean over the cell's converged structures at that charge. The level is the Fermi level at which the lowest forms that were found at the two charges tie, wherever they lie in the cell. It's counted from that edge, so one in the gap is negative. D at the edge is for the Fermi level at the conduction edge, if the proton freely becomes the cell's lowest hydride or, where that was searched, its lowest hydroxyl beside two trapped electrons, which are assumed not to move. It counts H's own three modes in each. A hydride can in fact hop, which may raise it by several decades where the (+1/−1) level is in the gap, while a lower form at −1 would lower it. A metal counts as bonded to O and to H within 2.65 and 2.45 Å for In, 2.6 and 2.35 Å for Sn and 2.5 and 2.25 Å for Zn. A bond to O is broken or made if it passes that by 0.15 Å on both sides. Each quantity is over those cells that have it.", "film's_making": "The film is modelled by 6 cubic and periodic cells of 145 atoms, with no surface and no hydrogen of their own. They're fully oxidised (In at +3, Sn at +4, Zn at +2), so no cation dopes them, and they have no carriers. A learned potential cooled each from a melt, at 30 K/ps from 1,900 to 700 K, at no pressure. Its cations began mixed at random, and cells so small can't show whether they would separate. r²SCAN relaxed the cells to zero pressure, though a cube keeps a shear stress, mostly of 1 to 2 GPa, and aged them: it put a vacancy (neutral, and +2) or a proton at each O, or a hydride beside each metal atom, relaxed, undid that and relaxed again, and kept forms that were over 0.04 eV lower with no O–O or metal–metal bond. A wider search can still find lower ones. A sputtered or ALD film isn't made so, and its structure may differ.", "known_errors": {"sites": "The following tests are of the same methods in amorphous In–Ga–Zn oxides, and not in this film. In six cells of different compositions, r²SCAN's search for the proton went on with more starts at every O and about 70% more hops, which lowered the lowest site in one, by 0.06 eV. An anneal by a learned potential, of 32 ps at up to 900 K, then led to a deeper site in two, by 0.12 and 0.18 eV (9 and 15% of the long-range barrier), or in all six, by up to 0.5, if changes that span the cell count. None of those cells was of lowered density. Some of a site's depth in a hybrid may be a gain of the film's that r²SCAN lacks. The remaining tests were of defects at single sites in such films. Forms in five compositions were relaxed again in cells eight times as large, in r²SCAN at the lower cutoff and with no new search. Some bare vacancies then gave their electrons to the band, and fell by 0.4 to 1.5 eV (30% of r²SCAN's gap or more), so the small cell can hold forms that a film wouldn't. They were all three neutral ones whose filled level lay within 0.3 eV of the conduction edge, three of 13 from there to 0.7, and seven of nine at +1 within 0.6, but none of 13 deeper forms. With electrons kept at the defect, 39 levels moved by 0.05 eV (root mean square; 4% of that gap), and 81 formation energies by 0.06, but 20 others, in which more than five atoms move over 0.5 Å, by 0.18 (15%). At the same structures, 16 r²SCAN levels differed in VASP by 0.04 eV, and 40 formation energies by 0.07 (root mean squares; 3 and 5% of the gap). From each method's conduction edge, 29 levels lay on average 0.57 eV higher in r²SCAN than in the RPA with G₀W₀'s edge, and 0.40 higher in HSE06 (19 and 14% of G₀W₀'s gap). DD-PBE0's and HISS's differed from the RPA's by 2 and 5% of it (root mean squares), though their gaps are 17% wider. Those tests were made before the hydroxyl was searched at −1. With about twice the starts its energy stayed within 0.05 eV at 17 of 24 sites, fell at six, by up to 0.3 eV (about 25% of r²SCAN's gap), and rose at one, by 0.4. A site then also starts from the whole cell's other minima, which lowered about one in eight, by a median of 0.3 eV and up to 1.2. Others may be missed by as much. In cells eight times as large, 20 forms with two electrons trapped beside one H were relaxed again too. Five of the nine whose filled level lay over r²SCAN's conduction edge or within 0.3 eV of it gave them to the band, but none of 11 deeper ones. With their electrons kept, their levels moved by 0.05 eV (root mean square; 3% of r²SCAN's gap). With the hydroxyl, 13 r²SCAN levels differed in VASP by 0.02 eV (2% of the gap), and 11 lay on average 0.57 eV over the RPA's, HSE06's 0.36 over, DD-PBE0's 0.04 under and HISS's 0.06 over (19, 12, 1 and 2% of G₀W₀'s gap). The correction for images puts its whole charge at the H, which by a model of two point charges lowers its level by about 0.02 eV.", "diffusion": "The following tests are of the same methods in amorphous In–Ga–Zn oxides, and not in this film. In six cells of different compositions, r²SCAN's search went on with more starts at every O and about 70% more hops, but within its limits on which minima it pairs. That moved the barrier by at most 0.04 eV (3%), and D at 300 °C by at most 0.4 of a decade. An anneal by a learned potential, of 32 ps at up to 900 K, then led to a deeper site in two, by 0.12 and 0.18 eV (9 and 15% of the barrier, and about a decade in D), or in all six, by up to 0.5, if changes that span the cell count. In 14 cells the lowest site and the two weightiest saddles were converged again in a cell eight times as large, in r²SCAN at the lower cutoff and with no new search. The heights of 27 saddles moved by 0.12 eV (root mean square; 9% of the mean barrier), and by up to 0.3, while 1 didn't converge. None of those cells was of lowered density. Some of a site's depth in a hybrid may be a gain of the film's that r²SCAN lacks. The remaining tests were of single hops in such films. At the full cutoff and with opposite finite differences, 12 hops' r²SCAN prefactors moved by 0.08 of a decade (root mean square; 20%), but the harmonic approximation itself wasn't tested. At the same structures, 31 r²SCAN barriers differed in VASP by 0.05 eV (root mean square; 6%). Against the RPA at the same structures, 36 barriers of defects with H were on average 12% lower in r²SCAN, and 7 to 8% in HSE06 and DD-PBE0, while HISS's scattered by 12%. For 24 of bare vacancies, the root mean square difference was 5% in HSE06 and DD-PBE0, 10% in r²SCAN and 14% in HISS."}, "lab_check": {"sites": "Nothing that this method gives for defects in this film has been checked against measurements. Against six measured amorphous oxides with Sn or Mg, HSE06's gaps were on average 31% too narrow, and HISS's and DD-PBE0's 12 and 15% off (root mean squares). What follows is of the same method in oxides of In, Ga and Zn alone. We found no measured thermodynamic level or formation energy of this defect in an amorphous film, so those and their trends with composition are unchecked. r²SCAN and HSE06 make H a shallow donor in crystalline ZnO, In₂O₃ and β-Ga₂O₃, as H or muonium is observed to be, while DD-PBE0 and HISS put its (+1/−1) level 0.3 eV under β-Ga₂O₃'s conduction edge. In dense amorphous InGaZnO₄ each method makes the lowest H⁺ stabler than the lowest H⁻ up to the conduction edge, in all eight cells, and in HSE06 no neutral atom was stable at any of 58 sites, as measured carriers and muons imply. A hydroxyl beside two trapped electrons, which was searched after that check, is stabler than the cell's lowest H⁺ at the edge in one of them in DD-PBE0 and HISS, and in none in r²SCAN or HSE06. With no bar set, H⁻'s filled level there (at the 50 or so sites where it stood out from the valence band) was on average 27% shallower in HSE06 than a measured state that grows with H but may be OH's, and 3 to 6% deeper in HISS and DD-PBE0. Five of hydrogen's harmonic wavenumbers in crystalline ZnO and In₂O₃ were 5.3% from measured ones in r²SCAN (root mean square, with the stretches' anharmonicity taken out), which just misses our bar of 5%. HSE06's gap of amorphous InGaZnO₄ is 21% under measured ones, and DD-PBE0's and HISS's are 8 to 9% over.", "diffusion": "Nothing that this method gives for defects in this film has been checked against measurements. Against six measured amorphous oxides with Sn or Mg, HSE06's gaps were on average 31% too narrow, and HISS's and DD-PBE0's 12 and 15% off (root mean squares). What follows is of the same method in oxides of In, Ga and Zn alone. For H⁺ in crystalline In₂O₃, HSE06's diffusivity at 450 °C was 6 times the measured one, within our bar of 30 times, but its activation energy was 44% (0.21 eV) too high, which misses our bar of 25%. In amorphous InGaZnO₄, HSE06's diffusivity (a geometric mean of eight cells) was off from four measured ones by a factor of 12 (from the logarithms' root mean square), within the bar of 30, being about 12 times too low at 100 °C and 19 times too high at 400. Its activation energy was 54% (0.44 eV) over the slope through those four, which misses the bar of 25%, and the other methods' were 46 to 68% over. The search was widened after the first comparison, in which HSE06 had a factor of 14 and 61%. The four are from one study, by way of a later paper's figure, of films rich in H whose ratio we took to be 1:1:1, and don't lie on one line: deuterium's slope up to 200 °C is 0.89 eV, and H's from 300 °C is 1.29. In crystalline ZnO, where we set no bar as measured slopes disagree, HSE06's diffusivity at 300 °C was about 85 times two measured ones, which traps may lower. Models of films' anneals and transistors' drift that were built on like calculations have missed their tests against measurements."}, "density_g/cm³": 6.55, "cells": 6, "the level (+1/−1) between a cell's lowest forms, with H⁻ alone at −1, from the conduction edge, in eV": {"cells": 6, "mean": {"r²SCAN": 1.34, "HSE06": 1.22, "DD-PBE0": 0.91, "HISS": 0.83, "HSE06, relaxed": 1.18}, "standard_deviation": {"r²SCAN": 0.09, "HSE06": 0.09, "DD-PBE0": 0.09, "HISS": 0.12, "HSE06, relaxed": 0.09}, "least": {"r²SCAN": 1.22, "HSE06": 1.13, "DD-PBE0": 0.82, "HISS": 0.66, "HSE06, relaxed": 1.09}, "most": {"r²SCAN": 1.45, "HSE06": 1.35, "DD-PBE0": 1.05, "HISS": 1.02, "HSE06, relaxed": 1.31}}, "the level (+1/−1) between a cell's lowest forms, with the lower of H⁻ and a hydroxyl beside two trapped electrons, from the conduction edge, in eV": {"cells": 6, "mean": {"r²SCAN": 0.92, "HSE06": 0.76, "DD-PBE0": 0.45, "HISS": 0.44, "HSE06, relaxed": 0.72}, "standard_deviation": {"r²SCAN": 0.14, "HSE06": 0.13, "DD-PBE0": 0.13, "HISS": 0.16, "HSE06, relaxed": 0.13}, "least": {"r²SCAN": 0.72, "HSE06": 0.58, "DD-PBE0": 0.27, "HISS": 0.27, "HSE06, relaxed": 0.53}, "most": {"r²SCAN": 1.09, "HSE06": 0.91, "DD-PBE0": 0.61, "HISS": 0.7, "HSE06, relaxed": 0.86}, "note": "In 4 of those cells it rests on a trap that is shallow in r²SCAN, and half or more of such forms ionised in a larger cell of an In–Ga–Zn oxide."}, "a cell's lowest formation energy at charge +1, with the Fermi level at the conduction edge, in eV": {"cells": 6, "mean": {"r²SCAN": -1.47, "HSE06": -1.33, "DD-PBE0": -1.03, "HISS": -1.01, "HSE06, relaxed": -1.3}, "standard_deviation": {"r²SCAN": 0.12, "HSE06": 0.1, "DD-PBE0": 0.1, "HISS": 0.1, "HSE06, relaxed": 0.1}, "least": {"r²SCAN": -1.64, "HSE06": -1.51, "DD-PBE0": -1.21, "HISS": -1.18, "HSE06, relaxed": -1.47}, "most": {"r²SCAN": -1.28, "HSE06": -1.2, "DD-PBE0": -0.9, "HISS": -0.9, "HSE06, relaxed": -1.17}}, "a cell's lowest formation energy at charge −1 as H⁻, with the Fermi level at the conduction edge, in eV": {"cells": 6, "mean": {"r²SCAN": 1.22, "HSE06": 1.1, "DD-PBE0": 0.79, "HISS": 0.64, "HSE06, relaxed": 1.06}, "standard_deviation": {"r²SCAN": 0.08, "HSE06": 0.09, "DD-PBE0": 0.1, "HISS": 0.17, "HSE06, relaxed": 0.1}, "least": {"r²SCAN": 1.12, "HSE06": 0.98, "DD-PBE0": 0.66, "HISS": 0.36, "HSE06, relaxed": 0.93}, "most": {"r²SCAN": 1.33, "HSE06": 1.21, "DD-PBE0": 0.89, "HISS": 0.85, "HSE06, relaxed": 1.16}}, "the long-range barrier at charge +1, in eV": {"cells": 6, "mean": {"r²SCAN": 1.16, "HSE06": 1.18, "DD-PBE0": 1.19, "HISS": 1.24, "HSE06, relaxed": 1.18}, "standard_deviation": {"r²SCAN": 0.08, "HSE06": 0.09, "DD-PBE0": 0.09, "HISS": 0.11, "HSE06, relaxed": 0.08}, "least": {"r²SCAN": 1.05, "HSE06": 1.04, "DD-PBE0": 1.05, "HISS": 1.14, "HSE06, relaxed": 1.05}, "most": {"r²SCAN": 1.24, "HSE06": 1.26, "DD-PBE0": 1.27, "HISS": 1.42, "HSE06, relaxed": 1.25}}, "D's activation energy from 100 to 400 °C, in eV": {"cells": 6, "mean": {"r²SCAN": 1.08, "HSE06": 1.08, "DD-PBE0": 1.09, "HISS": 1.16, "HSE06, relaxed": 1.08}, "standard_deviation": {"r²SCAN": 0.06, "HSE06": 0.07, "DD-PBE0": 0.07, "HISS": 0.12, "HSE06, relaxed": 0.06}, "least": {"r²SCAN": 0.97, "HSE06": 0.95, "DD-PBE0": 0.96, "HISS": 1.01, "HSE06, relaxed": 0.96}, "most": {"r²SCAN": 1.13, "HSE06": 1.13, "DD-PBE0": 1.14, "HISS": 1.35, "HSE06, relaxed": 1.14}}, "the formation energy at charge +1 at the top of the lowest way of hops across a cell, with the Fermi level at the conduction edge, in eV": {"cells": 6, "mean": {"r²SCAN": -0.3, "HSE06": -0.15, "DD-PBE0": 0.16, "HISS": 0.22, "HSE06, relaxed": -0.12}, "standard_deviation": {"r²SCAN": 0.1, "HSE06": 0.11, "DD-PBE0": 0.11, "HISS": 0.08, "HSE06, relaxed": 0.11}, "least": {"r²SCAN": -0.44, "HSE06": -0.3, "DD-PBE0": 0.01, "HISS": 0.1, "HSE06, relaxed": -0.26}, "most": {"r²SCAN": -0.2, "HSE06": -0.02, "DD-PBE0": 0.29, "HISS": 0.3, "HSE06, relaxed": 0.02}}, "log10 of D, in cm²/s, at 100 °C": {"cells": 6, "mean": {"r²SCAN": -16.7, "HSE06": -16.7, "DD-PBE0": -16.7, "HISS": -17.3, "HSE06, relaxed": -16.6}, "standard_deviation": {"r²SCAN": 1.1, "HSE06": 1.0, "DD-PBE0": 1.0, "HISS": 1.1, "HSE06, relaxed": 1.0}}, "log10 of D, in cm²/s, at 200 °C": {"cells": 6, "mean": {"r²SCAN": -13.6, "HSE06": -13.6, "DD-PBE0": -13.6, "HISS": -14.0, "HSE06, relaxed": -13.5}, "standard_deviation": {"r²SCAN": 0.9, "HSE06": 0.9, "DD-PBE0": 0.9, "HISS": 0.8, "HSE06, relaxed": 0.9}}, "log10 of D, in cm²/s, at 300 °C": {"cells": 6, "mean": {"r²SCAN": -11.6, "HSE06": -11.6, "DD-PBE0": -11.6, "HISS": -11.9, "HSE06, relaxed": -11.5}, "standard_deviation": {"r²SCAN": 0.8, "HSE06": 0.8, "DD-PBE0": 0.8, "HISS": 0.6, "HSE06, relaxed": 0.8}}, "log10 of D, in cm²/s, at 400 °C": {"cells": 6, "mean": {"r²SCAN": -10.2, "HSE06": -10.1, "DD-PBE0": -10.2, "HISS": -10.4, "HSE06, relaxed": -10.1}, "standard_deviation": {"r²SCAN": 0.8, "HSE06": 0.7, "DD-PBE0": 0.7, "HISS": 0.6, "HSE06, relaxed": 0.8}}, "log10 of D at the edge, in cm²/s, at 100 °C": {"cells": 6, "mean": {"r²SCAN": -16.7, "HSE06": -16.7, "DD-PBE0": -16.7, "HISS": -17.3, "HSE06, relaxed": -16.6}, "standard_deviation": {"r²SCAN": 1.1, "HSE06": 1.0, "DD-PBE0": 1.0, "HISS": 1.1, "HSE06, relaxed": 1.0}}, "log10 of D at the edge, in cm²/s, at 200 °C": {"cells": 6, "mean": {"r²SCAN": -13.6, "HSE06": -13.6, "DD-PBE0": -13.6, "HISS": -14.0, "HSE06, relaxed": -13.5}, "standard_deviation": {"r²SCAN": 0.9, "HSE06": 0.9, "DD-PBE0": 0.9, "HISS": 0.8, "HSE06, relaxed": 0.9}}, "log10 of D at the edge, in cm²/s, at 300 °C": {"cells": 6, "mean": {"r²SCAN": -11.6, "HSE06": -11.6, "DD-PBE0": -11.6, "HISS": -11.9, "HSE06, relaxed": -11.5}, "standard_deviation": {"r²SCAN": 0.8, "HSE06": 0.8, "DD-PBE0": 0.8, "HISS": 0.6, "HSE06, relaxed": 0.8}}, "log10 of D at the edge, in cm²/s, at 400 °C": {"cells": 6, "mean": {"r²SCAN": -10.2, "HSE06": -10.1, "DD-PBE0": -10.2, "HISS": -10.4, "HSE06, relaxed": -10.1}, "standard_deviation": {"r²SCAN": 0.8, "HSE06": 0.7, "DD-PBE0": 0.7, "HISS": 0.6, "HSE06, relaxed": 0.8}}, "r²SCAN's_energy_at_charge_+1,_over_its_cell's_mean,_by_the_metals_about_the_O_eV": {"In2Zn": "-0.44, with a standard deviation of 0.24 over the 17 of 19 such O that have a value", "In3": "-0.30, with a standard deviation of 0.24 over the 24 of 24 such O that have a value", "InSnZn": "-0.25, with a standard deviation of 0.25 over the 39 of 40 such O that have a value", "In2Sn": "-0.17, with a standard deviation of 0.25 over the 39 of 41 such O that have a value", "InZn3": "-0.16, with a standard deviation of 0.26 over the 23 of 23 such O that have a value", "In2Zn2": "-0.07, with a standard deviation of 0.30 over the 53 of 53 such O that have a value", "InSnZn2": "0.03, with a standard deviation of 0.34 over the 46 of 47 such O that have a value", "InSn2": "0.04, with a standard deviation of 0.24 over the 18 of 19 such O that have a value", "In3Zn": "0.11, with a standard deviation of 0.34 over the 71 of 74 such O that have a value", "In2SnZn": "0.12, with a standard deviation of 0.41 over the 54 of 56 such O that have a value", "In4": "0.13, with a standard deviation of 0.35 over the 22 of 22 such O that have a value", "In3Sn": "0.29, with a standard deviation of 0.27 over the 37 of 38 such O that have a value", "In2Sn2": "0.36, with a standard deviation of 0.46 over the 8 of 8 such O that have a value", "InSn2Zn": "0.43, with a standard deviation of 0.31 over the 11 of 11 such O that have a value"}}